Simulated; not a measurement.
{"formula": "Cs3Zr7BCl20", "space_group": "R-3c", "property": "Bader charges", "method": {"name": "r²SCAN+rVV10, with Bader's analysis of the density", "program": "our DFT code", "known_error": "In our tests on over 100 crystals, our DFT code's and VASP's mean charges of an element differed by 0.01 e in the median, and by about 0.3 e at most, in perchlorates, where our DFT code's match a calculation with all the electrons."}, "notes": ["Sites are numbered by element in the order of the structure's list, and are given only where an element's atoms differ by 0.05 e or more.", "A Bader charge is not an oxidation state: in a salt it's usually smaller, and in an alloy it also counts how the atoms share the space.", "Our own script averages the atoms' charges, and gives any maximum of the density on a bond between two like atoms of a non-metal or metalloid to those atoms.", "The remaining notes are on the crystal's structure and ground state.", "The gap of a halide in r²SCAN+rVV10 is typically 25 to 35% too narrow, by our tests."], "structure": {"cell": {"a": 12.672, "c": 34.634}, "sites": [["Cs", "18d", 0.5, 0, 0], ["Zr", "6a", 0, 0, 0.25], ["Zr", "36f", 0.0061, 0.1512, 0.0386], ["B", "6b", 0, 0, 0], ["Cl", "12c", 0, 0, 0.179], ["Cl", "18e", 0.1871, 0, 0.25], ["Cl", "18e", 0.6535, 0, 0.25], ["Cl", "36f", 0.006, 0.1655, 0.9152], ["Cl", "36f", 0.0056, 0.4941, 0.1664]], "relaxed_in": "r²SCAN+rVV10", "starting_structure": "a measured one from the Crystallography Open Database"}, "values": {"mean_charges_e": {"Cs": 0.89, "Zr": 1.97, "B": -2.34, "Cl": -0.71}, "charges_of_unlike_sites_e": {"Zr1": 2.4, "Zr2": 1.9, "Cl1": -0.69, "Cl2": -0.64, "Cl3": -0.77, "Cl4": -0.7, "Cl5": -0.72}, "mean_basin_volumes_Å3": {"Cs": 35.6, "Zr": 13.3, "B": 16.3, "Cl": 29.3}}, "ground_state": {"method": "r²SCAN+rVV10", "program": "our DFT code", "energy_above_hull_meV_per_atom": 1, "magnetic_order": "none"}, "run_times": {"this_property": ["Our DFT code, r²SCAN+rVV10 single point with Bader charges (62 atoms, 3×3×3 k-mesh): 73 s on 16 vCPUs (Intel Xeon)."]}}